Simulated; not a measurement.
{"material": "amorphous SiO₂/largely crystalline HfO₂ with an oxide layer of 75% Na and 25% Sn", "family": "dipole layers between amorphous silica and largely crystalline hafnia", "design": {"dopant": "Sn", "codopant": "Na", "share": 75}, "added_cations_1e14_per_cm2": {"Na": 5.44, "Sn": 1.81}, "method": "Learned potentials made this structure. NEP89 quenched the two films, and PET-MAD relaxed them, and then, with every mass set to 25 u, melted the middle of the stack at 5000 K, held it at 3200 K for 4.5 ps, cooled it to 1400 K in 9 ps and then to 100 K, and relaxed it. r²SCAN at 500 eV (PAW, Γ point, dipole correction) then relaxed it for up to 12 steps, towards 0.12 eV/Å. Atoms tagged 0 stayed where the potentials put them, and those tagged 2 moved as one body. The undoped stacks' and crystalline oxides' values were calculated beforehand in the DFT code, with the same PAW files. A threshold shift is the vacuum step of a blank, which is the same stack with a layer of HfO₂, less this stack's.", "check_against_measurements": "This method missed its check: for six elements, differences between mean shifts were 0.32 V off, where 0.25 was allowed and predicting no change gives 0.44. That supports a large change's direction, and not its size. The other quantities are unchecked. No measured shift was compared for Na. No measured shift was compared for Sn.", "limits": "There is no silicon channel, gate metal or fixed charge, and the layer was put at the interface by hand. The potentials have no explicit long-range electrostatics. PET-MAD's energies favour large dipoles more than r²SCAN's do, so it probably exaggerates differences between layers. The slab's free faces can set its gap. The melt's height is fixed by an assumed volume for each oxide, which the added thickness mostly repeats.", "note": "This is one small glass. Its step scatters from glass to glass by 0.6 to 1.2 V, depending on the layer, so only the mean of many is a prediction. A state's shares are as the DFT code divides it among the atoms, and another division would give other shares.", "zero_of_the_shifts": "The blank only adds HfO₂ to HfO₂, which should shift nothing, yet its vacuum step lies 0.26 ± 0.05 V from that of the stack with no layer, for an unknown cause. So the zero of these shifts is unsure by about that much, and those from the blank were mostly more negative than the measured ones.", "threshold_shift_of_all_cells_V": {"mean": -1.238, "standard_error": 0.077, "cells": 121, "mean_from_the_stack_with_no_layer": -0.966}, "r2SCAN": {"vacuum_step_hafnia_less_silica_eV": 1.432, "slab_gap_eV": 2.478, "highest_filled_state_shares": {"O": 0.96, "Si": 0.0, "Hf": 0.04, "Na": 0.0, "Sn": 0.0}, "lowest_empty_state_shares": {"O": 0.65, "Si": 0.28, "Hf": 0.0, "Na": 0.04, "Sn": 0.03}, "threshold_shift_V": -2.408, "largest_force_left_eV_per_angstrom": 0.678, "dopants": {"Na": {"effective_coordination_number": 3.84, "oxygen_bond_angstrom": 2.322, "share_of_its_oxygens_on_Si": 0.5, "share_of_its_oxygens_on_Hf": 0.6}, "Sn": {"effective_coordination_number": 4.84, "oxygen_bond_angstrom": 2.035, "share_of_its_oxygens_on_Si": 0.2, "share_of_its_oxygens_on_Hf": 0.8}}, "Si_O_Si_bridges": 45, "oxygens_on_one_Si": 6, "O_O_bonds": 0}, "structure_from_the_learned_potentials": {"cell_angstrom": [10.5, 10.5, 29.0], "elements": "O O O O O O Si O Si Si Si O O O O O Si Si Si O O O O O O Si Si Si O O O Si O O O O Si O O O O Si O O O O Si Si O O Si Si O O Si O O O O O Si Si Si Si O O O Si O O O Si O O Hf O O Hf O Hf O O O Hf O Hf O O O O Hf O Hf Hf Hf Hf O O O O O O Hf O O O Hf O Hf O O O O Hf O O Hf Hf O O O Hf O O Hf O Hf O O O Hf Hf O O O Hf Hf O O O O Hf O O Na Na O O Na Sn Sn Na O Na O O O Na O", "tags": "101110011011010001010010011000100001011110010000100011110011111001010101211122122221221112212111211211222111121122221212211221122111221221112221111111111111111", "positions_angstrom": [[7.881, 2.668, 10.021], [5.072, 6.774, 6.785], [3.299, 6.575, 10.992], [7.916, 4.434, 11.962], [1.468, 8.295, 12.141], [7.881, 7.636, 6.448], [1.552, 8.604, 6.79], [5.924, 8.401, 11.257], [4.127, 5.471, 10.134], [4.148, 9.952, 6.623], [8.365, 0.214, 12.008], [0.965, 6.712, 10.177], [2.979, 3.093, 6.692], [1.559, 5.837, 12.878], [3.766, 5.393, 8.515], [9.77, 1.144, 8.88], [4.413, 2.364, 6.924], [5.845, 9.052, 12.812], [8.202, 1.289, 9.284], [5.661, 5.95, 10.174], [1.189, 4.68, 8.274], [5.832, 3.13, 6.616], [1.871, 0.306, 12.449], [2.469, 7.542, 7.655], [9.342, 5.638, 5.727], [1.806, 6.784, 11.601], [3.49, 0.6, 12.191], [9.357, 4.074, 6.174], [6.7, 7.83, 8.64], [0.802, 9.751, 7.654], [9.476, 6.447, 12.569], [0.252, 5.694, 9.135], [4.373, 0.968, 6.076], [9.897, 6.681, 8.135], [2.63, 5.498, 6.192], [7.993, 6.858, 10.607], [3.447, 0.871, 9.077], [8.525, 1.812, 12.353], [0.627, 9.812, 10.21], [6.033, 2.556, 11.807], [4.749, 4.525, 16.046], [7.42, 2.819, 6.896], [1.883, 1.278, 8.894], [6.267, 10.161, 17.729], [0.444, 3.66, 6.086], [4.423, 2.023, 8.512], [1.805, 4.212, 6.817], [0.62, 0.262, 8.893], [7.163, 10.095, 12.828], [3.784, 10.035, 8.216], [9.432, 7.019, 6.595], [6.34, 7.835, 7.062], [4.474, 10.023, 12.856], [9.729, 4.962, 10.179], [6.489, 7.321, 10.204], [4.027, 4.065, 10.944], [8.34, 2.939, 5.488], [7.462, 1.465, 7.829], [5.938, 8.149, 14.064], [3.749, 0.553, 10.606], [5.839, 4.136, 14.929], [8.814, 5.652, 11.368], [4.668, 3.314, 12.256], [3.541, 6.37, 7.24], [8.438, 3.956, 7.572], [8.026, 0.054, 10.368], [2.795, 9.296, 5.918], [7.573, 2.922, 11.582], [5.598, 9.187, 6.498], [9.825, 10.054, 12.381], [0.24, 7.899, 6.051], [0.831, 9.726, 11.826], [7.835, 3.097, 21.494], [10.457, 7.736, 15.399], [2.377, 6.55, 19.372], [0.788, 3.215, 17.733], [7.834, 10.098, 21.495], [3.996, 1.343, 21.991], [0.99, 6.494, 17.825], [1.331, 6.592, 23.086], [7.878, 1.345, 23.452], [10.363, 6.594, 21.693], [10.362, 3.094, 21.695], [7.597, 3.054, 19.378], [2.626, 4.843, 23.463], [1.331, 3.092, 23.087], [1.213, 8.289, 19.612], [6.467, 1.284, 19.732], [8.936, 1.428, 19.753], [7.878, 4.844, 23.45], [6.585, 3.092, 23.081], [3.77, 8.368, 19.862], [9.248, 4.843, 21.979], [2.229, 3.003, 19.368], [8.444, 3.483, 15.694], [7.785, 10.178, 19.305], [0.185, 1.342, 23.507], [1.228, 4.805, 19.71], [8.961, 6.594, 17.835], [5.439, 1.342, 23.512], [7.187, 5.046, 15.047], [6.529, 8.405, 19.634], [1.331, 10.092, 23.087], [0.184, 4.844, 23.509], [2.585, 6.596, 21.505], [3.752, 4.835, 19.77], [10.277, 4.912, 18.282], [8.631, 3.72, 17.634], [4.993, 4.86, 18.077], [10.361, 10.092, 21.696], [3.775, 10.104, 17.851], [3.661, 1.28, 19.908], [5.109, 10.092, 21.7], [6.585, 6.591, 23.08], [2.626, 1.346, 23.464], [5.438, 8.341, 23.512], [5.062, 8.372, 18.295], [9.248, 1.343, 21.979], [1.129, 9.742, 17.584], [2.583, 3.097, 21.504], [7.836, 6.596, 21.494], [7.602, 6.618, 19.334], [9.016, 4.85, 19.879], [2.626, 8.345, 23.461], [3.998, 8.342, 21.99], [9.049, 8.356, 19.784], [10.295, 8.253, 18.072], [5.438, 4.842, 23.512], [7.877, 8.344, 23.449], [10.091, 4.448, 14.969], [2.31, 10.032, 19.334], [0.212, 1.145, 17.251], [0.184, 8.341, 23.509], [5.109, 3.092, 21.7], [3.617, 2.923, 17.928], [6.585, 10.091, 23.081], [9.249, 8.342, 21.979], [1.485, 1.242, 15.83], [6.497, 4.876, 19.502], [6.215, 6.711, 17.743], [5.11, 6.592, 21.698], [3.996, 4.842, 21.991], [2.583, 10.098, 21.505], [6.132, 2.96, 17.896], [0.276, 1.653, 14.044], [7.202, 7.144, 15.627], [1.209, 1.228, 19.21], [9.095, 9.99, 17.714], [2.479, 9.744, 15.826], [4.987, 1.313, 18.34], [0.055, 6.227, 14.237], [7.404, 0.33, 15.8], [3.656, 2.121, 12.728], [2.584, 3.255, 15.981], [6.609, 2.674, 15.049], [3.764, 6.688, 17.912], [5.005, 4.267, 13.49], [9.306, 8.404, 9.638], [9.259, 1.67, 15.803]]}, "structure_after_r2SCAN": {"cell_angstrom": [10.5, 10.5, 29.0], "elements": "O O O O O O Si O Si Si Si O O O O O Si Si Si O O O O O O Si Si Si O O O Si O O O O Si O O O O Si O O O O Si Si O O Si Si O O Si O O O O O Si Si Si Si O O O Si O O O Si O O Hf O O Hf O Hf O O O Hf O Hf O O O O Hf O Hf Hf Hf Hf O O O O O O Hf O O O Hf O Hf O O O O Hf O O Hf Hf O O O Hf O O Hf O Hf O O O Hf Hf O O O Hf Hf O O O O Hf O O Na Na O O Na Sn Sn Na O Na O O O Na O", "tags": "101110011011010001010010011000100001011110010000100011110011111001010101211122122221221112212111211211222111121122221212211221122111221221112221111111111111111", "positions_angstrom": [[7.916, 2.662, 10.005], [5.072, 6.774, 6.785], [3.31, 6.53, 10.978], [7.875, 4.352, 11.894], [1.544, 8.276, 12.118], [7.881, 7.636, 6.448], [1.552, 8.604, 6.79], [5.867, 8.402, 11.187], [4.117, 5.435, 10.109], [4.148, 9.952, 6.623], [8.373, 0.125, 11.938], [0.968, 6.709, 10.166], [2.979, 3.093, 6.692], [1.581, 5.759, 12.821], [3.766, 5.393, 8.515], [9.77, 1.144, 8.88], [4.413, 2.364, 6.924], [5.809, 9.029, 12.751], [8.202, 1.289, 9.284], [5.652, 5.91, 10.148], [1.189, 4.68, 8.274], [5.832, 3.13, 6.616], [1.858, 0.337, 12.307], [2.469, 7.542, 7.655], [9.342, 5.638, 5.727], [1.821, 6.749, 11.592], [3.48, 0.62, 12.166], [9.357, 4.074, 6.174], [6.7, 7.83, 8.64], [0.802, 9.751, 7.654], [9.49, 6.326, 12.521], [0.252, 5.694, 9.135], [4.373, 0.968, 6.076], [9.897, 6.681, 8.135], [2.63, 5.498, 6.192], [7.965, 6.824, 10.613], [3.447, 0.871, 9.077], [8.574, 1.709, 12.218], [0.66, 9.769, 10.168], [5.97, 2.422, 11.482], [4.869, 4.27, 15.365], [7.42, 2.819, 6.896], [1.883, 1.278, 8.894], [6.661, 9.785, 16.999], [0.444, 3.66, 6.086], [4.423, 2.023, 8.512], [1.805, 4.212, 6.817], [0.62, 0.262, 8.893], [7.168, 10.012, 12.77], [3.784, 10.035, 8.216], [9.432, 7.019, 6.595], [6.34, 7.835, 7.062], [4.439, 10.017, 12.849], [9.716, 4.942, 10.136], [6.47, 7.285, 10.193], [3.915, 3.946, 10.696], [8.34, 2.939, 5.488], [7.462, 1.465, 7.829], [5.903, 8.05, 13.952], [3.797, 0.554, 10.588], [6.026, 4.112, 14.271], [8.768, 5.57, 11.335], [4.68, 3.27, 11.967], [3.541, 6.37, 7.24], [8.438, 3.956, 7.572], [8.004, -0.003, 10.296], [2.795, 9.296, 5.918], [7.52, 2.823, 11.581], [5.598, 9.187, 6.498], [9.797, 9.88, 12.271], [0.24, 7.899, 6.051], [0.85, 9.68, 11.794], [8.182, 2.756, 20.726], [10.318, 7.65, 15.055], [2.688, 6.248, 18.608], [1.348, 2.912, 16.974], [8.182, 9.757, 20.727], [4.344, 1.002, 21.223], [1.352, 6.143, 16.947], [1.678, 6.252, 22.318], [8.226, 1.004, 22.683], [10.71, 6.254, 20.924], [10.71, 2.753, 20.926], [8.005, 2.679, 18.649], [2.973, 4.502, 22.694], [1.679, 2.752, 22.319], [1.553, 7.952, 18.787], [6.802, 1.008, 18.93], [9.299, 1.036, 19.038], [8.226, 4.504, 22.681], [6.933, 2.751, 22.313], [4.097, 8.06, 19.081], [9.596, 4.503, 21.211], [2.669, 2.688, 18.615], [8.346, 2.974, 15.32], [8.144, 9.815, 18.58], [0.532, 1.002, 22.739], [1.588, 4.499, 18.959], [9.301, 6.181, 17.096], [5.786, 1.001, 22.744], [7.397, 4.856, 14.754], [6.863, 8.064, 18.912], [1.679, 9.751, 22.319], [0.532, 4.503, 22.74], [2.932, 6.255, 20.737], [4.088, 4.515, 19.004], [10.679, 4.543, 17.524], [9.232, 3.12, 17.1], [5.293, 4.644, 17.34], [10.708, 9.752, 20.928], [4.156, 9.809, 17.067], [4.04, 0.931, 19.112], [5.457, 9.752, 20.931], [6.933, 6.251, 22.312], [2.973, 1.005, 22.696], [5.786, 8.001, 22.744], [5.435, 8.063, 17.555], [9.596, 1.002, 21.211], [1.478, 9.473, 16.816], [2.931, 2.756, 20.736], [8.183, 6.256, 20.726], [7.977, 6.248, 18.597], [9.359, 4.545, 19.131], [2.974, 8.004, 22.693], [4.345, 8.002, 21.222], [9.37, 8.002, 18.983], [10.621, 7.937, 17.239], [5.786, 4.502, 22.744], [8.225, 8.003, 22.681], [10.168, 4.114, 14.702], [2.671, 9.715, 18.566], [0.534, 0.854, 16.554], [0.532, 8.001, 22.741], [5.457, 2.752, 20.931], [4.21, 2.619, 17.242], [6.933, 9.751, 22.313], [9.596, 8.002, 21.211], [1.745, 0.989, 15.087], [6.848, 4.432, 18.635], [6.562, 6.392, 17.044], [5.457, 6.251, 20.93], [4.344, 4.502, 21.223], [2.931, 9.758, 20.737], [6.844, 2.458, 16.735], [0.477, 2.072, 13.634], [7.581, 6.976, 15.113], [1.581, 0.93, 18.461], [9.451, 9.698, 16.988], [2.939, 9.573, 15.122], [5.413, 0.967, 17.511], [0.054, 5.953, 14.188], [8.045, -0.488, 15.189], [3.677, 2.162, 12.666], [3.031, 2.867, 15.308], [6.675, 2.627, 13.952], [4.115, 6.366, 17.174], [5.174, 4.494, 12.883], [9.341, 8.36, 9.754], [9.418, 1.334, 15.106]]}, "run_times": ["melt and quench of 2 cells with the learned potential PET-MAD, 64 runs (159 atoms): 3,221 to 5,228 s each on 4 vCPUs (AMD EPYC, Intel Xeon).", "r²SCAN relaxation, 124 runs (159 atoms): 97 to 925 s each on 16 vCPUs (AMD EPYC, Intel Xeon).", "HSE06 single point, 4 runs (159 atoms): 355 to 766 s each on 16 vCPUs (AMD EPYC, Intel Xeon)."]}